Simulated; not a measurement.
{"formula": "Ag5As", "space_group": "Cmmm", "property": "electric field gradients and quadrupole couplings", "method": {"name": "r²SCAN", "program": "dft", "known_error": "In our tests on 74 crystals, 83 quadrupole couplings of various elements lay typically 10% from the measured ones, and within 25% four times in five, though small ones can be far off."}, "notes": ["The gradients are for atoms at rest. Vzz is the tensor's principal value of largest size. A coupling is the size of eQVzz/h, for the isotope's tabulated quadrupole moment Q (Stone, IAEA, INDC(NDS)-0833, 2021). A site's number counts its element's sites in the structure's order."], "caution": "Some of these results are doubtful; see the notes after them.", "values": {"sites": {"Ag1": {"Vzz_1e21_V_per_m2": 0.77, "asymmetry": 0.09}, "Ag2": {"Vzz_1e21_V_per_m2": 1.11, "asymmetry": 0.13}, "Ag3": {"Vzz_1e21_V_per_m2": -0.92, "asymmetry": 0.52}, "As": {"Vzz_1e21_V_per_m2": 2.63, "asymmetry": 0.11, "Vzz_axis": "along b", "isotope": "75As", "quadrupole_coupling_size_MHz": 19.8, "highest_NQR_line_MHz": 9.91}}}, "structure": {"cell": {"a": 4.086, "b": 12.604, "c": 4.088}, "sites": [["Ag", "2a", 0, 0, 0], ["Ag", "4i", 0, 0.3315, 0], ["Ag", "4j", 0, 0.1675, 0.5], ["As", "2c", 0.5, 0, 0.5]], "relaxed_in": "r²SCAN", "starting_structure": "a calculated one from the Alexandria database"}, "ground_state": {"method": "r²SCAN", "program": "dft", "energy_above_hull_meV_per_atom": 62, "magnetic_order": "none"}, "notes_on_the_results": {"notes": ["By Löwdin's projections, As's p orbital along the axis of Vzz holds 1.33 electrons, and the two across it 1.34 each on average. These counts move charge from anions to cations, so they compare only between sites with like neighbours, and to about 0.03 electron. In our tests an imbalance of under 0.2 electron followed the gradient poorly.", "At Ag1, Ag2 and Ag3, a coarser mesh of k-points may change the gradient by up to a quarter, or by 0.04 × 10²¹ V/m² where it is small."]}, "run_times": {"this_property": ["r²SCAN single point with electric field gradients (6 atoms, 3,900 k-points): 15 s on 16 vCPUs (AMD EPYC).", "r²SCAN single point with electric field gradients (6 atoms, 1,728 k-points): 30 s on 4 vCPUs (AMD EPYC).", "r²SCAN single point (6 atoms, 768 k-points): 28 s on 16 vCPUs (AMD EPYC).", "Together these used 13 vCPU-minutes."]}}